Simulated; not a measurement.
{"formula": "Sc4Co2Au", "space_group": "R-3m", "property": "orbital make-up of the electronic states", "method": {"name": "r²SCAN, with Löwdin's projections of the states", "program": "our DFT code", "known_error": "In our tests on 61 crystals, our DFT code and VASP agreed within 0.05 eV on a centre and 1 point on a share nine times in ten, but another choice of orbitals often changes a share by 10 to 60% of itself, and typically moves a centre by 0.1 eV, or by 0.3 for an early metal's d and 0.7 for a metal's p."}, "notes": ["Our DFT code projects the states on free atoms' orbitals, made orthogonal by Löwdin's method, and our own script averages over energy, so counts and shares are approximate.", "A shell's centre is the mean energy of the middle 80% of its filled states, over all its element's atoms, and its marks are the means around their 10% and 90% points. Its count includes its share of the bonds, so a formally empty shell has one too.", "Energies are from the Fermi level, and states are counted down to −12 eV, or −17 for Sc 3d. A shell may have gaps between its marks, so its centre is a mean and needn't be a level. Weight in a distant band can pull a mark far out, and the centre too.", "Densities of states are of both spins, and are converged to about 5%, except beside narrow peaks and in dips. Those at the Fermi level are averaged over about 0.1 eV, so beside a steep edge they take in its tail.", "The rest of the states lies in shells that aren't named, such as most elements' outer s, or in no orbital, as between the atoms. Most metals' empty p shells aren't projected on, so their neighbours' counts and shares take in part of that weight.", "The d shell of Sc is wide enough to take in part of the neighbours' states, so its weight in the filled states and at the Fermi level can be too high.", "These states are calculated without spin–orbit coupling, which would split Au 5d.", "The remaining notes are on the crystal's structure and ground state.", "r²SCAN puts the magnetic metals Cr, Fe and Co too low in energy beside many of their compounds, so one that has been made can seem unstable, most of all where that element is among its competing phases.", "r²SCAN can give a metal moments that are too large, or that the real one lacks, and can choose the wrong order."], "caution": "The crystal's structure or ground state is in some doubt; see the notes after the results.", "values": {"filled_shells": {"Sc 3d": {"electrons_per_atom": 1.9, "centre_eV": -1.56, "lower_mark_eV": -4.4, "upper_mark_eV": -0.3}, "Co 3d": {"electrons_per_atom": 7.9, "centre_eV": -1.72, "lower_mark_eV": -2.5, "upper_mark_eV": -0.9}, "Au 5d": {"electrons_per_atom": 9.5, "centre_eV": -5.58, "lower_mark_eV": -5.8, "upper_mark_eV": -4.7}}, "states_at_the_fermi_level_per_eV_per_atom": 0.5, "mean_states_per_eV_per_atom_in_ranges_from_the_fermi_level": {"−1.5 to 0 eV": 1.17, "−0.3 to 0 eV": 0.59, "0 to 0.3 eV": 0.42, "0 to 1.5 eV": 0.88}, "shares_at_the_fermi_level_percent": {"Sc 3d": 52, "Co 3d": 13, "Au 5d": 1, "the rest": 35}, "states_at_the_fermi_level_per_eV_per_atom_of_its_element": {"Sc 3d": 0.45, "Co 3d": 0.22, "Au 5d": 0.029}}, "structure": {"cell": {"a": 4.518, "c": 21.713}, "sites": [["Sc", "6c", 0, 0, 0.1315], ["Sc", "6c", 0, 0, 0.3838], ["Co", "6c", 0, 0, 0.2539], ["Au", "3a", 0, 0, 0]], "relaxed_in": "r²SCAN", "starting_structure": "a guess, made by putting other elements into a known structure and scaling its cell"}, "ground_state": {"method": "r²SCAN", "program": "our DFT code", "energy_above_hull_meV_per_atom": 156, "magnetic_order": "antiferromagnetic"}, "notes_on_the_results": {"notes": ["Within 1.5 eV of the Fermi level the density of states, per eV and atom and averaged over about 0.1 eV, is highest (2.53) at −1.30 eV. It stays above half of that from −1.63 to −1.12 eV, which reaches beyond those 1.5 eV. Within 1.5 eV of the Fermi level it is lowest (0.39) at +0.20 eV.", "The remaining notes are on the crystal's structure and ground state.", "In its magnetic order, a distortion strains the crystal by up to 0.4% and shifts atoms by up to 0.02 Å, which is averaged out in the structure that is given."]}, "run_times": {"this_property": ["Our DFT code, r²SCAN single point with density of states, 2 runs (14 atoms, 320 k-points, 2,025-point k-mesh for the density of states, spin-polarised): 7.2 to 7.6 min each on 16 vCPUs (AMD EPYC)."]}}